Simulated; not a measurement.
{"formula": "La2InN", "space_group": "Cmcm", "property": "electric field gradients and quadrupole couplings", "method": {"name": "r²SCAN", "program": "dft", "known_error": "In our tests on 74 crystals, 83 quadrupole couplings of various elements lay typically 10% from the measured ones, and within 25% four times in five, though small ones can be far off."}, "notes": ["The gradients are for atoms at rest. Vzz is the tensor's principal value of largest size. A coupling is the size of eQVzz/h, for the isotope's tabulated quadrupole moment Q (Stone, IAEA, INDC(NDS)-0833, 2021). A site's number counts its element's sites in the structure's order.", "Spin–orbit coupling is left out, which can move the gradients at and beside In. In our tests it moved some heavy elements' by next to nothing, and Bi's in Bi₂Se₃ by over half."], "caution": "Some of these results are doubtful; see the notes after them.", "structure": {"cell": {"a": 3.714, "b": 20.407, "c": 5.155}, "sites": [["La", "4c", 0, 0.1122, 0.25], ["La", "4c", 0, 0.2894, 0.25], ["In", "4c", 0, 0.4588, 0.25], ["N", "4c", 0, 0.6976, 0.25]], "relaxed_in": "r²SCAN", "starting_structure": "a calculated one from the Alexandria database"}, "values": {"sites": {"La1": {"Vzz_1e21_V_per_m2": 15.4, "asymmetry": 0.51, "isotope": "139La", "quadrupole_coupling_size_MHz": 76.8, "highest_NQR_line_MHz": 16.0}, "La2": {"Vzz_1e21_V_per_m2": 20.6, "asymmetry": 0.83, "isotope": "139La", "quadrupole_coupling_size_MHz": 102, "highest_NQR_line_MHz": 20.3}, "In": {"Vzz_1e21_V_per_m2": 9.61, "asymmetry": 0.62, "Vzz_axis": "along a", "isotope": "115In", "quadrupole_coupling_size_MHz": 179, "highest_NQR_line_MHz": 29.0}, "N": {"Vzz_1e21_V_per_m2": -1.22, "asymmetry": 0.32, "isotope": "14N", "quadrupole_coupling_size_MHz": 0.601, "highest_NQR_line_MHz": 0.498}}}, "ground_state": {"method": "r²SCAN", "program": "dft", "energy_above_hull_meV_per_atom": 45, "magnetic_order": "none"}, "notes_on_the_results": {"notes": ["By Löwdin's projections, In's p orbital along the axis of Vzz holds 0.68 electrons, and the two across it 0.77 each on average. These counts move charge from anions to cations, so they compare only between sites with like neighbours, and to about 0.03 electron. In our tests an imbalance of under 0.2 electron followed the gradient poorly.", "At La1, La2 and N, a coarser mesh of k-points may change the gradient by up to a quarter, or by 0.04 × 10²¹ V/m² where it is small.", "Where the asymmetry is near 1, Vzz's sign and axis say little."]}, "run_times": {"this_property": ["r²SCAN single point with electric field gradients, 2 runs (8 atoms): 12 s (1,188 k-points) and 22 s (2,000 k-points) on 16 vCPUs (AMD EPYC).", "r²SCAN single point (8 atoms, 450 k-points): 33 s on 4 vCPUs (AMD EPYC).", "Together these used 11 vCPU-minutes."]}}